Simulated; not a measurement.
{"formula": "BaLa2PtO5", "space_group": "P4/mbm", "property": "point defect", "of": {"defect": "Gd on La's site"}, "method": {"name": "r²SCAN supercell at one k-point, searched from several starting structures in PBEsol, corrected for its size, and set against HSE06's band edges, with the 4f electrons of Gd held in the core, as many as Gd³⁺ has, but put in the valence for a final correction to the energy", "program": "VASP 6.6.1, with our DFT code for the band edges and the permittivity, and pydefect 0.10.1 for the correction", "known_error": "This sort of defect wasn't checked systematically, but donors' levels deeper than 0.1 eV were 0.4 eV from measured ones on average, and anion vacancies' 0.6 eV; any level at which the 4f shell of Gd gains or loses an electron is missing, and so is any charge that needs one; formation energies were 0.5 eV off for Schottky and Frenkel pairs, nearly all in halides, and a like calculation of neutral oxygen vacancies was 0.8 eV off. The correction for Gd's 4f electrons hasn't been checked against measurement."}, "notes": ["Charges from +2 to −2 were calculated, in a supercell of 72 atoms whose images lie 11.4 Å apart. There, at one mean-value k-point, away from Γ, VASP relaxed 16 defect structures with PBEsol, and then, with r²SCAN, the best at each charge that the defect held. A relaxation stops, often at its first step in the second functional, once it is predicted to gain under 4 meV more in the first or 8 meV in the second, and that gain is counted. One that runs out of steps may have up to 50 meV left. The size correction (after Kumagai and Oba) uses a static permittivity of 27 to 31 by axis.", "O₂ is taken as no richer than at 1000 K and 1 bar, and all else is at 0 K.", "An electron that might trap itself beside it wasn't sought. Only the nearest neighbours are listed, so longer bonds may be left out. In such a compound of Pt, HSE06's gap may be too wide as well as too narrow, and the levels' depths err with it. The edges' error also passes into the formation energies of charged states, and of those with a shallow or localised carrier.", "The remaining notes are on the crystal's structure and ground state.", "In our tests on compounds of Rh, Ir, Pd, Pt or Au with oxygen or a halogen, the gap in r²SCAN was typically 30 to 50% narrower than HSE06's, which may itself be too wide.", "With spin–orbit coupling a gap in r²SCAN is usually too narrow, so it needn't be nearer the real one than the gap without."], "caution": "Some of these results are doubtful; see the notes after them.", "structure": {"cell": {"a": 6.908, "c": 5.945}, "sites": [["Ba", "2a", 0, 0, 0], ["La", "4h", 0.1753, 0.6753, 0.5], ["Pt", "2d", 0, 0.5, 0], ["O", "2b", 0, 0, 0.5], ["O", "8k", 0.3586, 0.8586, 0.2464]], "relaxed_in": "r²SCAN", "starting_structure": "a measured one from the Crystallography Open Database"}, "values": {"host_band_gap_eV": 3.67, "stable_charges": [0], "further_charges_may_be_stable": true, "transition_levels": [], "formation_energy_with_fermi_level_at_valence_band_top_eV": {"0": 0.18}, "formation_energy_with_fermi_level_in_mid_gap_eV": 0.18, "growth_for_these_energies": {"favours_the_defect": "most", "chemical_potentials_from_elements_at_0_K_eV": {"Gd": -7.49, "La": -7.51}, "in_equilibrium_with": ["solid BaGd₂PtO₅ from the Materials Project"]}}, "ground_state": {"method": "r²SCAN", "program": "our DFT code", "energy_above_hull_meV_per_atom": 0, "magnetic_order": "none"}, "notes_on_the_results": {"notes": ["Aligned by the mean electrostatic potential, HSE06's valence-band top lies 0.78 eV below r²SCAN's, and its conduction-band bottom 0.19 eV above r²SCAN's, whose gap is 2.70 eV with the supercell's settings. These values leave out spin–orbit coupling, which narrows the ground state's gap by 0.14 eV. Unless it is said below, a deep level stays put while those edges move, so its depth changes by that edge's shift.", "At a charge of 0, it has 8 O at 2.27 to 2.57 Å, where La had 8 O at 2.34 to 2.67 Å. At a charge of −2, it has 7 O at 2.21 to 2.70 Å, where La had 8 O at 2.34 to 2.67 Å (of which 1 O is now 3.06 Å away). At a charge of +1 the defect has the localised hole. 62% of its orbital is on one Pt, with 14% in all on two O nearby. The Pt's 4 bonds to O, of 2.02 Å, shorten by 0.05 Å.", "The following capture's numbers are only for information, and aren't settled, since the energy of one of its two charges isn't. At a charge of −2 the defect can capture a hole from the valence-band top, which frees 2.92 eV. The atoms then move, by 6.7 amu^½ Å in mass-weighted distance, and give 1.29 eV to phonons, so the emission peaks at 1.63 eV. Of that relaxation, 0.22 eV is the correction for the cell's size, mostly for the ions' polarisation beyond it. The motion and its forces are only those within the cell. By the forces that set off that motion, the phonons' mean energy is 38 meV, and so the Huang–Rhys factor is 34. That makes the band 0.52 eV wide at half its height in the cold, and 0.66 eV at 300 K. The two states' parabolas cross 0.52 eV up, which is the classical barrier to capture without light. Any error in HSE06's gap passes into these energies. This capture is at the level (−1/−2), 2.92 eV above the valence-band top and 0.75 eV below the conduction-band bottom. That isn't among the levels above, since the state at a charge of −1 misses being stable by 0.29 eV where it comes nearest. In that state, with one unpaired electron and 61% of the atoms' spin on one Pt, it has 8 O at 2.26 to 2.78 Å, where La had 8 O at 2.34 to 2.67 Å.", "The 4f electrons of Gd are held in the core, so any band edge, level or trapping that they would bring is left out. But the competing phases have those electrons in the valence. So VASP repeated the finished supercell that way at a charge of 0, with the atoms held and seven more unpaired electrons, and likewise the ferromagnetic metal. That moved the formation energy by +0.29 eV at 0, which the energies here include. The change at 0 is taken to hold at charges of +1, −1 and −2 too, where Gd's own state is much the same. Much of the conduction-band bottom lies on La, whose 4f levels r²SCAN misplaces, so the defect's levels are less sure than usual.", "At a charge of −2, but for the move of the conduction-band bottom to HSE06's, electrons are bound hardly more deeply than in the perfect crystal, if at all, and may lie on the host. So that charge isn't counted. A hole traps itself beside it by 0.37 eV, and in the perfect crystal by 0.37 eV, so the defect hardly binds it, and the energy and levels at a charge of +1 aren't counted. Whether a charge more negative than 0 is stable isn't known, since that turns on an energy that this method can't give.", "These numbers aren't settled, and are only for information. With the Fermi level at the valence-band top, the formation energy came out at −0.20 eV at a charge of +1, 3.67 eV at −1 and 6.60 eV at −2. A localised carrier's energy is from an orbital of the distorted cell without it, and moves with its band edge from r²SCAN to HSE06. Counted from the valence-band top, the runs put the level (+1/0) at 0.37 eV and the level (0/−2) at 3.21 eV."]}, "run_times": {"this_property": ["Our DFT code, r²SCAN single point (18 atoms, 36 k-points): 10 s on 4 vCPUs (AMD EPYC).", "Our DFT code, HSE06 single point with band energies (18 atoms, 36 k-points, bands at 4 k-points): 2.1 min on 16 vCPUs (AMD EPYC).", "Our DFT code, r²SCAN single point with band energies (18 atoms, 5×5×5 k-mesh, bands at 4 k-points): 15 s on 4 vCPUs (AMD EPYC).", "Our DFT code, r²SCAN DFPT Γ-point phonons, permittivity and Born charges with their ground state (18 atoms, 36 k-points, further k-points of its own for the field's response): 43 s on 16 vCPUs (AMD EPYC).", "pydefect, finite-size charge corrections, 24 runs: 2 to 4 s each on 4 vCPUs (AMD EPYC), summing to 58 s.", "Its runs, timed or not, include those on the perfect crystal, and any on an element, but not those behind its hull of competing phases."]}}